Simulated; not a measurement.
{"formula": "Y2ScAl", "space_group": "Imm2", "property": "relaxed structure and formation energy", "method": {"name": "r²SCAN", "program": "dft", "known_error": "On alloys and other crystals with few anions or none in our tests, it missed measured formation enthalpies by 0.05 eV per atom and volumes by 1.5% on average. Its competing phases and elements may have used any of our builds. Put on one zero, their energies agreed within 0.13 meV per atom in nine of ten, but about one magnetic run in fifty ended in another state."}, "notes": ["A learned potential took the relaxation's first steps, and DFT finished it. No distortion of lower symmetry was looked for, except any that an order of spins or orbitals brings, so the crystal may be unstable against one.", "The hull is built from a list of measured and predicted phases of these elements, in the same method. Most of those were relaxed by a learned potential and then loosely by DFT, which in a few left the potential's cell as it was.", "In our tests the cohesive energies of 22 transition metals missed by 0.4 eV per atom on average, and a compound carries its elements' errors in proportion.", "The states at the Fermi level are averaged over about 0.1 eV.", "A label such as Y1 counts that element's sites, in the structure's order.", "The formation energy is relative to hcp Y (ferromagnetic in r²SCAN, unlike the real metal; the moments lower that metal by about 40 meV per Y atom), hcp Sc (ferromagnetic in r²SCAN, unlike the real metal; the moments lower that metal by about 40 meV per Sc atom) and fcc Al.", "Our list of phases has no other structure of this formula, so none was compared."], "structure": {"cell": {"a": 3.672, "b": 5.179, "c": 11.068}, "sites": [["Y", "2a", 0, 0, 0], ["Y", "2b", 0, 0.5, 0.2159], ["Sc", "2a", 0, 0, 0.4331], ["Al", "2b", 0, 0.5, 0.7292]], "relaxed_in": "r²SCAN", "before_relaxation": {"source": "a calculated one from the Alexandria database", "space_group": "Imm2", "cell": {"a": 3.645, "b": 5.185, "c": 11.067}, "sites": [["Y", "2a", 0, 0, 0], ["Y", "2b", 0, 0.5, 0.2161], ["Sc", "2a", 0, 0, 0.4341], ["Al", "2b", 0, 0.5, 0.7291]]}}, "values": {"formation_energy_eV_per_atom": -0.225, "energy_above_hull_meV_per_atom": 41, "cohesive_energy_eV_per_atom": 4.19, "band_gap_eV": 0.0, "states_at_fermi_level_per_eV_per_atom": 0.94, "unenhanced_sommerfeld_coefficient_mJ_per_K2_per_mol_of_atoms": 2.21, "density_g_per_cm3": 3.94, "volume_Å3_per_atom": 26.31, "magnetic_order": "none", "dimensions_of_bonding": 3, "is_polar": true, "nearest_neighbours_Å": {"Sc–Al": 2.91, "Y–Al": 3.13}, "neighbours": {"Y1": "2 Al at 3.13 Å, 4 Sc at 3.26 Å and 6 Y (2 at 3.52, 2 at 3.64 and 2 at 3.67 Å)", "Y2": "4 Al at 3.18 Å, 6 Y (2 at 3.52, 2 at 3.64 and 2 at 3.67 Å) and 4 Sc (2 at 3.53 and 2 at 3.63 Å)", "Sc": "2 Al at 2.91 Å (78° apart), 8 Y (4 at 3.26, 2 at 3.53 and 2 at 3.63 Å) and 2 Sc at 3.67 Å", "Al": "2 Sc at 2.91 Å and 6 Y (2 at 3.13 and 4 at 3.18 Å)"}, "shortest_distances_of_other_pairs_Å": {"Al–Al": 3.67}, "lowest_mixture_of_other_formulas": [{"formula": "Sc2Al", "space_group": "P6_3/mmc", "share_of_atoms": 0.375, "formation_energy_eV_per_atom": -0.376, "structure_is_from": "the Materials Project"}, {"formula": "Y2Al", "space_group": "Pnma", "share_of_atoms": 0.375, "formation_energy_eV_per_atom": -0.336, "structure_is_from": "the Materials Project"}, {"formula": "Y", "share_of_atoms": 0.25}], "energy_above_that_mixture_meV_per_atom": 41}, "notes_on_the_results": {"notes": ["The relaxed crystal is itself among the listed phases, one from Alexandria.", "No lower state came from starting with parallel or opposed spins."]}, "run_times": {"relaxation_and_ground_state": ["The learned potential PET-MAD, first guess at the structure, which DFT may not use (4 atoms): 16 s on 4 vCPUs (AMD EPYC).", "r²SCAN single point, 11 runs: from 8 s (4 atoms, 432 k-points, light settings) to 20 s (8 atoms, 216 k-points, spin-polarised, light settings) on 4 vCPUs (AMD EPYC), summing to 2.2 min.", "r²SCAN single point, 4 runs (8 atoms, spin-polarised, light settings): from 12 s to 20 s (both of those: 240 k-points) on 16 vCPUs (AMD EPYC), summing to 67 s.", "r²SCAN relaxation (4 atoms, 360 k-points, 5 steps): 17 s on 4 vCPUs (AMD EPYC).", "r²SCAN relaxation (4 atoms, 1,944 k-points, 4 steps): 16 s on 16 vCPUs (AMD EPYC).", "r²SCAN single point with band energies (4 atoms, 432 k-points, bands at 327 k-points): 18 s on 4 vCPUs (AMD EPYC).", "Together these used 34 vCPU-minutes."]}}